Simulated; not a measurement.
{"formula": "GeS", "space_group": "P3m1", "property": "relaxed structure and formation energy", "method": {"name": "r²SCAN+rVV10", "program": "dft", "known_error": "On layered crystals in our tests, it missed measured formation enthalpies by 0.08 eV per atom and volumes by 1.9% on average. Its competing phases and elements may have used any of our builds. Put on one zero, their energies agreed within 0.13 meV per atom in nine of ten, but about one magnetic run in fifty ended in another state."}, "notes": ["A learned potential took the relaxation's first steps, and DFT finished it. No distortion of lower symmetry was looked for, except any that an order of spins or orbitals brings, so the crystal may be unstable against one.", "The hull is built from a list of measured and predicted phases of these elements, in the same method. Most of those were relaxed by a learned potential and then loosely by DFT, which in a few left the potential's cell as it was.", "The formation energy is relative to diamond Ge and orthorhombic S₈."], "caution": "Some of these results are doubtful; see the notes after them.", "values": {"formation_energy_eV_per_atom": -0.214, "energy_above_hull_meV_per_atom": 86, "cohesive_energy_eV_per_atom": 3.78, "band_gap_eV": 0.73, "gap_is_direct": false, "least_direct_gap_eV": 2.12, "density_g_per_cm3": 3.66, "volume_Å3_per_atom": 23.73, "magnetic_order": "none", "dimensions_of_bonding": 2, "is_polar": true, "nearest_neighbours_Å": {"Ge–S": 2.41}, "neighbours": {"Ge": "3 S at 2.41 Å [GeS₃ trigonal pyramid]", "S": "3 Ge at 2.41 Å"}, "shortest_distances_of_other_pairs_Å": {"Ge–Ge": 3.47}, "lowest_mixture_of_other_formulas": [{"formula": "GeS2", "space_group": "I-42d", "share_of_atoms": 0.75, "formation_energy_eV_per_atom": -0.399, "structure_is_from": "the Materials Project"}, {"formula": "Ge", "share_of_atoms": 0.25}], "energy_above_that_mixture_meV_per_atom": 86}, "measured": ["Measured on GeS (Pnma): band gap 1.59 eV (single crystal, room-temperature absorption).", "Measured on GeS (orthorhombic): band gap 1.6 eV (indirect).", "Measured on GeS (Pnma): band gap 1.77 eV (298 K).", "Measured on GeS (Pnma): cohesive energy 715 kJ/mol (heats of formation).", "Measured on GeS (Pnma): cohesive energy 3.71 eV per atom (heats of formation).", "Measured on GeS (amorphous): density 3.31 g/cm³ (red-brown form, specific gravity).", "Measured on GeS (amorphous): density 3.31 g/cm³.", "Measured on GeS (Pnma): formation enthalpy -69 kJ/mol (298 K).", "Measured on GeS (orthorhombic, Pnma): formation enthalpy -69 kJ/mol.", "Measured on GeS (Pnma): smallest direct gap 1.7 eV (single crystal, 20 K, photoreflectance).", "Measured on GeS (Pnma): smallest direct gap 1.59 eV (single crystal, 295 K, photoreflectance).", "Measured on GeS (Pnma): volume 20.48 Å³/atom (diffraction)."], "structure": {"cell": {"a": 3.469, "c": 4.555}, "sites": [["Ge", "1a", 0, 0, 0], ["S", "1b", "1/3", "2/3", 0.2957]], "relaxed_in": "r²SCAN+rVV10", "before_relaxation": {"source": "a calculated one from the Alexandria database", "space_group": "P3m1", "cell": {"a": 3.508, "c": 4.944}, "sites": [["Ge", "1a", 0, 0, 0], ["S", "1b", "1/3", "2/3", 0.2748]]}}, "notes_on_the_results": {"notes": ["Through its 3 S, Ge shares corners with 6 Ge (Ge–S–Ge 92°).", "The strongest bonds, judged by their lengths, form layers, and the shortest contact between those is Ge–S at 3.78 Å.", "Another structure of this formula, a measured one (COD 2107064) in space group Pnma, lies 66 meV per atom below the crystal. That structure has a formation energy of −0.280 eV per atom and 21.1 Å³ per atom, and is listed with 8 atoms in its primitive cell. On its own mesh of k-points, that structure's gap is 1.3 eV in r²SCAN+rVV10.", "No moments survive from a start with parallel spins.", "The band gap is indirect, from A to H. The least direct gap lies at A.", "At its size, the gap in r²SCAN+rVV10 is typically 20 to 40% too narrow, by our tests, and can be under half the real one."]}, "run_times": {"relaxation_and_ground_state": ["The learned potential PET-MAD, first guess at the structure, which DFT may not use (2 atoms): 20 s on 4 vCPUs (AMD EPYC).", "r²SCAN+rVV10 single point (2 atoms, 240 k-points, spin-polarised): 5 s on 4 vCPUs (AMD EPYC).", "r²SCAN+rVV10 relaxation, 2 runs (2 atoms, 7 steps): 8 s (240 k-points) and 13 s (864 k-points) on 4 vCPUs (AMD EPYC).", "r²SCAN+rVV10 single point with band energies, 2 runs (2 atoms, 525 k-points): 6 s (bands at 7 k-points) and 10 s (bands at 251 k-points) on 4 vCPUs (AMD EPYC).", "Together these used 4.1 vCPU-minutes."]}}